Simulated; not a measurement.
{"material": "amorphous SiO₂/largely crystalline HfO₂ with an oxide layer of 50% Ta and 50% Y", "family": "dipole layers between amorphous silica and largely crystalline hafnia", "design": {"dopant": "Y", "codopant": "Ta", "share": 50}, "added_cations_1e14_per_cm2": {"Ta": 3.63, "Y": 3.63}, "method": "Learned potentials made this structure. NEP89 quenched the two films, and PET-MAD relaxed them, and then, with every mass set to 25 u, melted the middle of the stack at 5000 K, held it at 3200 K for 4.5 ps, cooled it to 1400 K in 9 ps and then to 100 K, and relaxed it. r²SCAN at 500 eV (PAW, Γ point, dipole correction) then relaxed it for up to 12 steps, towards 0.12 eV/Å. Atoms tagged 0 stayed where the potentials put them, and those tagged 2 moved as one body. The undoped stacks' and crystalline oxides' values were calculated beforehand in the DFT code, with the same PAW files. A threshold shift is the vacuum step of a blank, which is the same stack with a layer of HfO₂, less this stack's.", "check_against_measurements": "This method missed its check: for six elements, differences between mean shifts were 0.32 V off, where 0.25 was allowed and predicting no change gives 0.44. That supports a large change's direction, and not its size. The other quantities are unchecked. Measured with Y alone, in other stacks: −0.14 V for 0.1 nm of its oxide, and −0.22 V for 0.7 nm (Zheng et al., IEEE Transactions on Electron Devices, 2022).", "limits": "There is no silicon channel, gate metal or fixed charge, and the layer was put at the interface by hand. The potentials have no explicit long-range electrostatics. PET-MAD's energies favour large dipoles more than r²SCAN's do, so it probably exaggerates differences between layers. The slab's free faces can set its gap. The melt's height is fixed by an assumed volume for each oxide, which the added thickness mostly repeats.", "note": "This is one small glass. Its step scatters from glass to glass by 0.6 to 1.2 V, depending on the layer, so only the mean of many is a prediction. A state's shares are as the DFT code divides it among the atoms, and another division would give other shares.", "zero_of_the_shifts": "The blank only adds HfO₂ to HfO₂, which should shift nothing, yet its vacuum step lies 0.26 ± 0.05 V from that of the stack with no layer, for an unknown cause. So the zero of these shifts is unsure by about that much, and those from the blank were mostly more negative than the measured ones. This layer's mean shift is negative from the blank and positive from the stack with no layer, so the calculation doesn't show which way it moves a threshold.", "threshold_shift_of_all_cells_V": {"mean": -0.255, "standard_error": 0.076, "cells": 125, "mean_from_the_stack_with_no_layer": 0.014}, "r2SCAN": {"vacuum_step_hafnia_less_silica_eV": -0.766, "slab_gap_eV": 4.134, "highest_filled_state_shares": {"Si": 0.0, "O": 0.95, "Hf": 0.04, "Ta": 0.0, "Y": 0.0}, "lowest_empty_state_shares": {"Si": 0.0, "O": 0.44, "Hf": 0.55, "Ta": 0.0, "Y": 0.0}, "threshold_shift_V": -0.762, "largest_force_left_eV_per_angstrom": 0.076, "dopants": {"Ta": {"effective_coordination_number": 4.42, "oxygen_bond_angstrom": 1.906, "share_of_its_oxygens_on_Si": 0.0, "share_of_its_oxygens_on_Hf": 0.69}, "Y": {"effective_coordination_number": 4.88, "oxygen_bond_angstrom": 2.263, "share_of_its_oxygens_on_Si": 0.29, "share_of_its_oxygens_on_Hf": 0.59}}, "Si_O_Si_bridges": 46, "oxygens_on_one_Si": 4, "O_O_bonds": 0}, "structure_from_the_learned_potentials": {"cell_angstrom": [10.5, 10.5, 30.0], "elements": "Si O O O O O O O O O Si O Si O O Si Si Si O O O O Si O O O O O Si O O Si O O O Si Si O O O O O O O O Si O Si O O Si Si Si O Si Si Si Si O O Si O O Si O O O Si O O Si O O O Hf Hf Hf O O Hf Hf O O O O Hf O O O Hf O O Hf O O O Hf O O Hf Hf Hf O Hf O O O O Hf O Hf O O O Hf Hf O O O O Hf O Hf O Hf O O O O Hf O O O O O O O Hf O O O O Hf Hf O Ta Ta Ta O O O O Y O O O O Y O Y O Ta O O O O O Y", "tags": "101111111000101100001001001001001111110001001000101111111000110011000111211211111111222211121212121221211221222221112122212122121222112111211222111111111111111111111111", "positions_angstrom": [[6.702, 4.28, 11.82], [1.604, 3.578, 8.889], [8.977, 1.799, 9.642], [2.027, 2.969, 11.335], [7.52, 5.603, 12.264], [8.306, 9.928, 10.359], [7.735, 3.064, 11.623], [5.912, 4.583, 10.435], [5.362, 9.481, 11.043], [5.848, 6.997, 9.252], [1.526, 3.075, 7.356], [8.261, 9.441, 5.625], [9.143, 2.61, 10.994], [1.726, 1.472, 7.291], [9.99, 6.54, 12.053], [0.898, 6.812, 11.312], [8.939, 3.014, 6.271], [4.393, 4.19, 7.298], [9.164, 0.213, 7.748], [5.529, 4.785, 6.24], [3.753, 1.042, 10.703], [5.599, 0.946, 6.454], [9.341, 0.075, 6.13], [9.966, 9.676, 12.459], [7.541, 5.536, 7.809], [2.897, 3.779, 6.693], [3.786, 2.281, 13.124], [0.413, 10.182, 5.869], [8.28, 0.438, 9.069], [2.018, 7.168, 12.423], [4.138, 5.215, 8.531], [7.196, 8.347, 6.257], [10.096, 3.865, 10.685], [7.843, 8.115, 12.194], [0.707, 0.081, 10.332], [0.384, 0.396, 11.893], [1.436, 9.267, 9.697], [5.73, 3.94, 13.036], [1.435, 9.415, 8.109], [3.192, 10.084, 6.22], [8.231, 4.339, 5.568], [9.896, 1.673, 12.085], [5.116, 2.912, 7.994], [6.744, 0.899, 8.783], [8.388, 6.734, 9.998], [7.1, 5.345, 6.25], [7.702, 2.66, 7.295], [7.386, 6.855, 8.753], [2.93, 9.119, 10.255], [7.171, 6.848, 5.57], [1.185, 3.949, 10.375], [4.963, 5.755, 9.806], [2.89, 1.72, 11.894], [7.24, 3.708, 16.022], [4.241, 10.075, 10.08], [8.465, 6.712, 11.609], [8.399, 9.658, 11.974], [1.708, 10.411, 6.852], [7.702, 8.119, 7.787], [9.097, 1.572, 5.479], [4.266, 3.726, 13.697], [3.242, 4.884, 13.139], [4.488, 10.1, 8.449], [6.295, 1.896, 7.592], [0.648, 7.95, 10.195], [1.81, 0.685, 12.589], [5.653, 8.899, 6.275], [4.717, 10.113, 6.84], [10.487, 3.394, 6.782], [1.502, 5.501, 10.596], [3.431, 6.373, 12.491], [4.088, 6.322, 11.02], [4.796, 5.977, 24.52], [1.006, 5.991, 20.893], [3.926, 7.33, 20.628], [6.235, 9.48, 22.994], [1.806, 4.238, 20.081], [5.167, 7.993, 19.253], [3.726, 7.843, 17.024], [0.313, 0.681, 19.835], [0.29, 7.728, 20.012], [9.168, 6.246, 15.891], [7.257, 3.661, 19.939], [3.596, 5.465, 20.314], [2.354, 5.979, 24.469], [0.984, 2.479, 22.988], [10.047, 9.479, 24.52], [5.12, 0.73, 22.702], [5.48, 4.668, 18.026], [5.626, 3.046, 16.796], [1.559, 2.163, 20.842], [10.369, 7.729, 22.706], [2.647, 9.306, 17.985], [5.121, 7.728, 22.707], [3.2, 0.072, 19.511], [10.37, 4.23, 22.704], [7.509, 5.642, 16.705], [2.354, 2.479, 24.462], [5.958, 6.78, 16.005], [8.9, 4.227, 24.097], [6.238, 2.479, 22.999], [6.988, 0.799, 19.744], [10.047, 5.978, 24.52], [7.244, 7.884, 20.12], [0.813, 9.539, 20.96], [5.12, 4.228, 22.706], [2.396, 0.726, 22.507], [8.922, 1.065, 19.68], [0.986, 5.98, 22.994], [2.354, 9.482, 24.467], [3.648, 4.226, 24.095], [7.605, 2.481, 24.476], [7.648, 4.224, 22.513], [8.86, 6.4, 20.468], [5.29, 4.23, 19.971], [5.775, 8.463, 17.268], [7.648, 0.734, 22.513], [1.436, 4.836, 18.26], [7.647, 7.728, 22.512], [4.795, 9.478, 24.518], [3.648, 0.727, 24.092], [10.302, 3.606, 20.144], [6.234, 5.977, 22.996], [2.384, 7.901, 19.522], [3.649, 7.727, 24.096], [7.605, 9.482, 24.467], [6.372, 9.6, 20.937], [2.398, 4.23, 22.508], [0.583, 9.657, 18.444], [8.9, 7.728, 24.096], [10.048, 2.477, 24.517], [10.369, 0.728, 22.702], [4.093, 9.93, 14.07], [1.996, 10.228, 16.266], [4.796, 2.476, 24.521], [5.543, 2.17, 20.843], [9.033, 8.761, 19.774], [3.549, 1.422, 20.781], [7.605, 5.98, 24.469], [1.594, 6.116, 15.764], [0.001, 7.139, 18.05], [2.398, 7.728, 22.512], [0.985, 9.479, 22.992], [8.901, 0.728, 24.097], [7.15, 9.372, 15.899], [0.283, 5.526, 16.876], [3.674, 0.48, 15.506], [8.817, 4.617, 19.897], [6.032, 6.121, 20.846], [9.649, 0.787, 15.969], [0.986, 1.749, 18.184], [4.433, 10.198, 17.083], [3.78, 6.24, 15.623], [4.366, 4.034, 15.284], [8.93, 4.844, 18.051], [0.162, 3.576, 16.18], [7.436, 7.246, 18.079], [9.062, 8.92, 17.551], [6.231, 1.791, 18.173], [5.641, 8.888, 13.031], [7.054, 9.692, 18.497], [0.724, 1.817, 16.386], [2.454, 2.016, 15.505], [3.552, 3.1, 19.641], [4.39, 7.117, 13.548], [7.45, 10.452, 13.02], [5.405, 1.495, 15.42], [7.57, 0.768, 15.137]]}, "structure_after_r2SCAN": {"cell_angstrom": [10.5, 10.5, 30.0], "elements": "Si O O O O O O O O O Si O Si O O Si Si Si O O O O Si O O O O O Si O O Si O O O Si Si O O O O O O O O Si O Si O O Si Si Si O Si Si Si Si O O Si O O Si O O O Si O O Si O O O Hf Hf Hf O O Hf Hf O O O O Hf O O O Hf O O Hf O O O Hf O O Hf Hf Hf O Hf O O O O Hf O Hf O O O Hf Hf O O O O Hf O Hf O Hf O O O O Hf O O O O O O O Hf O O O O Hf Hf O Ta Ta Ta O O O O Y O O O O Y O Y O Ta O O O O O Y", "tags": "101111111000101100001001001001001111110001001000101111111000110011000111211211111111222211121212121221211221222221112122212122121222112111211222111111111111111111111111", "positions_angstrom": [[6.709, 4.329, 11.785], [1.604, 3.578, 8.889], [8.943, 1.778, 9.709], [2.038, 2.971, 11.286], [7.52, 5.644, 12.255], [8.381, 9.806, 10.22], [7.76, 3.103, 11.695], [5.958, 4.601, 10.378], [5.387, 9.42, 11.08], [5.848, 6.997, 9.252], [1.526, 3.075, 7.356], [8.261, 9.441, 5.625], [9.152, 2.627, 11.031], [1.726, 1.472, 7.291], [10.005, 6.542, 12.035], [0.891, 6.85, 11.27], [8.939, 3.014, 6.271], [4.393, 4.19, 7.298], [9.164, 0.213, 7.748], [5.529, 4.785, 6.24], [3.795, 1.032, 10.657], [5.599, 0.946, 6.454], [9.341, 0.075, 6.13], [9.984, 9.704, 12.391], [7.541, 5.536, 7.809], [2.897, 3.779, 6.693], [3.83, 2.312, 13.038], [0.413, 10.182, 5.869], [8.28, 0.438, 9.069], [2.014, 7.257, 12.341], [4.138, 5.215, 8.531], [7.196, 8.347, 6.257], [10.093, 3.872, 10.666], [7.893, 8.146, 12.183], [0.745, 0.14, 10.311], [0.416, 0.428, 11.876], [1.446, 9.294, 9.697], [5.671, 4.035, 12.944], [1.435, 9.415, 8.109], [3.192, 10.084, 6.22], [8.231, 4.339, 5.568], [9.948, 1.721, 12.123], [5.116, 2.912, 7.994], [6.744, 0.899, 8.783], [8.397, 6.727, 9.989], [7.1, 5.345, 6.25], [7.702, 2.66, 7.295], [7.386, 6.855, 8.753], [2.934, 9.121, 10.253], [7.171, 6.848, 5.57], [1.182, 3.975, 10.364], [4.962, 5.767, 9.798], [2.916, 1.722, 11.81], [7.386, 4.163, 15.648], [4.289, 10.025, 10.108], [8.484, 6.734, 11.6], [8.434, 9.663, 11.839], [1.708, 10.411, 6.852], [7.702, 8.119, 7.787], [9.097, 1.572, 5.479], [4.188, 3.844, 13.558], [3.141, 4.899, 12.921], [4.488, 10.1, 8.449], [6.295, 1.896, 7.592], [0.613, 7.994, 10.166], [1.851, 0.708, 12.56], [5.653, 8.899, 6.275], [4.717, 10.113, 6.84], [10.487, 3.394, 6.782], [1.477, 5.534, 10.544], [3.404, 6.441, 12.446], [4.086, 6.357, 10.984], [5.001, 6.417, 24.036], [1.195, 6.429, 20.404], [4.047, 7.782, 20.17], [6.44, 9.92, 22.509], [1.994, 4.689, 19.573], [5.354, 8.464, 18.867], [3.882, 8.297, 16.694], [0.487, 1.154, 19.414], [0.433, 8.176, 19.54], [9.296, 6.63, 15.414], [7.434, 4.09, 19.406], [3.792, 5.917, 19.826], [2.559, 6.419, 23.985], [1.189, 2.92, 22.504], [10.252, 9.919, 24.036], [5.325, 1.17, 22.218], [5.534, 5.163, 17.521], [5.791, 3.432, 16.403], [1.747, 2.628, 20.389], [10.574, 8.17, 22.221], [2.781, 9.779, 17.57], [5.326, 8.168, 22.223], [3.367, 0.5, 19.117], [10.575, 4.67, 22.22], [7.648, 6.098, 16.292], [2.559, 2.92, 23.977], [6.083, 7.227, 15.574], [9.106, 4.668, 23.613], [6.443, 2.919, 22.514], [7.174, 1.228, 19.301], [10.252, 6.419, 24.036], [7.421, 8.273, 19.678], [0.968, 9.973, 20.494], [5.325, 4.668, 22.222], [2.601, 1.167, 22.022], [9.102, 1.52, 19.209], [1.19, 6.42, 22.51], [2.559, 9.923, 23.983], [3.853, 4.667, 23.61], [7.81, 2.922, 23.992], [7.853, 4.665, 22.029], [9.072, 6.863, 20.014], [5.474, 4.654, 19.492], [5.9, 8.944, 16.841], [7.853, 1.175, 22.029], [1.683, 5.307, 17.747], [7.852, 8.169, 22.028], [5.0, 9.918, 24.033], [3.853, 1.168, 23.608], [10.49, 4.038, 19.601], [6.44, 6.418, 22.512], [2.53, 8.34, 19.068], [3.854, 8.168, 23.611], [7.81, 9.923, 23.983], [6.605, 10.046, 20.447], [2.603, 4.671, 22.024], [0.728, 10.115, 18.031], [9.104, 8.169, 23.612], [10.254, 2.918, 24.033], [10.574, 1.169, 22.218], [4.179, 10.13, 13.832], [2.102, 10.618, 15.836], [5.001, 2.917, 24.036], [5.73, 2.65, 20.422], [9.165, 9.209, 19.3], [3.739, 1.887, 20.326], [7.81, 6.42, 23.985], [1.742, 6.5, 15.296], [0.172, 7.606, 17.558], [2.602, 8.169, 22.027], [1.19, 9.919, 22.508], [9.106, 1.169, 23.612], [7.008, 9.726, 15.241], [0.412, 5.974, 16.406], [3.736, 0.89, 15.057], [8.991, 5.055, 19.511], [6.269, 6.51, 20.367], [9.667, 1.106, 15.649], [1.167, 2.192, 17.758], [4.506, 10.683, 16.67], [3.909, 6.424, 15.713], [4.311, 4.248, 15.12], [9.072, 5.367, 17.672], [0.194, 3.996, 15.816], [7.578, 7.746, 17.621], [9.254, 9.458, 17.122], [6.234, 2.264, 17.873], [5.77, 8.867, 13.195], [7.23, 10.26, 17.896], [0.744, 2.232, 15.987], [2.395, 2.409, 15.064], [3.73, 3.543, 19.167], [4.371, 7.133, 13.517], [7.478, 10.618, 12.687], [5.547, 1.885, 15.044], [7.63, 1.137, 14.62]]}, "run_times": ["melt and quench of 2 cells with the learned potential PET-MAD, 64 runs (168 atoms): 2,266 to 6,217 s each on 4 vCPUs (AMD EPYC, Intel Xeon).", "r²SCAN relaxation, 128 runs (168 atoms): 132 to 744 s each on 16 vCPUs (AMD EPYC, Intel Xeon).", "HSE06 single point, 4 runs (168 atoms): 416 to 631 s each on 16 vCPUs (AMD EPYC)."]}